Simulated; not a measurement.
{"formula": "YIrGa3", "space_group": "P2_1/m", "property": "Bader charges", "method": {"name": "r²SCAN, with Bader's analysis of the density", "program": "our DFT code", "known_error": "In our tests on over 100 crystals, our DFT code's and VASP's mean charges of an element differed by 0.01 e in the median, and by about 0.3 e at most, in perchlorates, where our DFT code's match a calculation with all the electrons."}, "notes": ["Sites are numbered by element in the order of the structure's list, and are given only where an element's atoms differ by 0.05 e or more.", "A Bader charge is not an oxidation state: in a salt it's usually smaller, and in an alloy it also counts how the atoms share the space.", "Our own script averages the atoms' charges, and gives any maximum of the density on a bond between two like atoms of a non-metal or metalloid to those atoms.", "Electrons between the atoms, as in an electride, count as an atom's unless the density has a maximum there.", "The values leave out spin–orbit coupling."], "caution": "The crystal's structure or ground state is in some doubt; see the notes after the results.", "values": {"mean_charges_e": {"Y": 1.64, "Ir": -1.55, "Ga": -0.03}, "charges_of_unlike_sites_e": {"Ga1": -0.06, "Ga2": 0.29, "Ga3": -0.32}, "mean_basin_volumes_Å3": {"Y": 16.3, "Ir": 22.8, "Ga": 17.5}}, "structure": {"cell": {"a": 6.636, "b": 4.19, "c": 6.824, "beta": 104.8}, "sites": [["Y", "2e", 0.1763, 0.25, 0.2106], ["Ir", "2e", 0.7384, 0.25, 0.4421], ["Ga", "2e", 0.0964, 0.25, 0.6855], ["Ga", "2e", 0.4863, 0.25, 0.6586], ["Ga", "2e", 0.6621, 0.25, 0.066]], "relaxed_in": "r²SCAN", "starting_structure": "a calculated one from the Alexandria database"}, "ground_state": {"method": "r²SCAN", "program": "our DFT code", "energy_above_hull_meV_per_atom": 116, "magnetic_order": "none"}, "notes_on_the_results": {"notes": ["The remaining notes are on the crystal's structure and ground state.", "Another structure of this formula, one from Alexandria in space group Pm-3m, lies 73 meV per atom below the crystal."]}, "run_times": {"this_property": ["Our DFT code, r²SCAN single point with Bader charges (10 atoms, 480 k-points): 25 s on 16 vCPUs (Intel Xeon)."]}}